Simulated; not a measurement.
{"formula": "Na2PtSe2", "space_group": "Cmc2_1", "property": "point defect", "of": {"defect": "Na vacancy", "site": ["Na", "4a", 0, 0.3253, 0.2287]}, "method": {"name": "HSE06 supercell at one k-point, with the atoms held where r²SCAN left them after a search in PBEsol, and corrected for its size", "program": "VASP 6.6.1, with our DFT code for the band gap and the permittivities, our DFT code for the step to the valence-band top, and pydefect 0.10.1 for the correction", "known_error": "This sort of defect wasn't checked systematically, but donors' levels deeper than 0.1 eV were 0.3 eV from measured ones on average, and anion vacancies' 0.5 eV. Any check of this hybrid's levels against measurement, here or in the notes, used r²SCAN's step from the supercell's highest filled level to the valence-band top. None was repeated with the hybrid's own step, which is used here. That step is calculated in our DFT code, and is taken to be the same in VASP."}, "notes": ["The remaining notes are on the crystal's structure and ground state.", "The gap in r²SCAN is typically 20 to 30% too narrow, by our tests."], "caution": "Some of these results are doubtful; see the notes after them.", "values": {"host_band_gap_eV": 1.83, "stable_charges": [0, -1], "further_charges_may_be_stable": true, "transition_levels": [{"charges": "0/-1", "above_valence_band_eV": null, "below_conduction_band_eV": null}]}, "structure": {"cell": {"a": 3.709, "b": 10.748, "c": 11.309}, "sites": [["Na", "4a", 0, 0.0618, 0], ["Na", "4a", 0, 0.3253, 0.2287], ["Pt", "4a", 0, 0.3632, 0.882], ["Se", "4a", 0, 0.0511, 0.2611], ["Se", "4a", 0, 0.2225, 0.503]], "relaxed_in": "r²SCAN", "starting_structure": "a calculated one from the Materials Project"}, "ground_state": {"method": "r²SCAN", "program": "our DFT code", "energy_above_hull_meV_per_atom": 0, "magnetic_order": "none"}, "notes_on_the_results": {"notes": ["Charges from +1 to −1 were calculated, in a supercell of 50 atoms whose images lie 10.7 Å apart. There, at one mean-value k-point, away from Γ, VASP relaxed six defect structures with PBEsol, and then, with r²SCAN, the best at each charge that the defect held. A relaxation stops, often at its first step in the second functional, once it is predicted to gain under 4 meV more in the first or 8 meV in the second, and that gain is counted. One that runs out of steps may have up to 50 meV left. The size correction (after Kumagai and Oba) uses a static permittivity of 7.9 to 16.2 by axis. Of two sites it is on the one that is lowest at a charge of −1, by 0.04 eV in PBEsol. Its other charges were started only there, and on another site its levels may differ.", "VASP then ran HSE06 on two of the defect's structures and on the perfect cell, with the atoms held. Those are the states that were stable in r²SCAN or might become so, and the hybrid hasn't tested any other charge. The valence-band top is the perfect cell's highest level, moved by HSE06's own step from its k-point to the true top, and the gap of 1.8 eV is HSE06's by our DFT code. These values leave out spin–orbit coupling, which narrows the ground state's gap by 0.02 eV. The step from the perfect cell's highest filled level to the valence-band top is 0.20 eV, by two HSE06 runs in our DFT code on r²SCAN's structures: the perfect supercell at its one k-point, and the crystal's own cell on a k-mesh. Having only one k-point shifts that level, usually downwards through the exact exchange, and counting the step from it cancels that error.", "As the Fermi level rises through the gap, the defect's charge goes from 0 to −1. (0/−1) isn't settled: at a charge of 0, the search for a trapped hole found only one that has at most a quarter of its orbital on any one atom, and whose depth this method can't give. It isn't known whether the defect can turn positive.", "Counting from the valence-band top, the study from r²SCAN's energies, in the same gap, has (0/−1) not settled.", "At a charge of −1, its 6 nearest Se (at first 2.97 to 3.29 Å away) move about 0.05 Å outwards, and its 2 nearest Pt (at first 3.25 Å away) move about 0.05 Å outwards.", "In HSE06 some of the charge is in a band at a charge of 0, so that state is left out.", "These further numbers aren't settled. A state at a charge of 0 isn't counted, since some of the charge is in a band. If it is counted, then by HSE06's own states, at 0 and −1, (0/−1) lies 0.15 eV above the valence-band top. The energy of a hole in a wide orbital depends on the cell. At its one k-point, the perfect crystal's highest filled level lies 0.20 eV below the valence-band top, and the hole gains up to 0.12 eV by exchange with itself.", "The remaining notes are on the crystal's structure and ground state.", "An estimate puts this formula's other structure higher. It rests on a stored DFT result in our DFT code's r²SCAN+rVV10, shifted by a fit to the scale of our DFT code's r²SCAN. Only the shift depends on a structure that a learned potential relaxed."]}, "run_times": {"this_property": ["Our DFT code, r²SCAN single point (10 atoms, 48 k-points): 9 s on 4 vCPUs (AMD EPYC).", "Our DFT code, HSE06 single point with band energies (10 atoms, 96 k-points, bands at 4 k-points): 2.0 min on 16 vCPUs (AMD EPYC).", "Our DFT code, r²SCAN single point with band energies (10 atoms, 96 k-points, bands at 4 k-points): 14 s on 4 vCPUs (AMD EPYC).", "Our DFT code, r²SCAN DFPT Γ-point phonons, permittivity and Born charges with their ground state (10 atoms, 80 k-points, further k-points of its own for the field's response): 51 s on 16 vCPUs (AMD EPYC).", "pydefect, finite-size charge corrections, 11 runs: 2 to 3 s each on 4 vCPUs (Intel Xeon), summing to 24 s.", "Our DFT code, HSE06 single point of the perfect supercell for the step to the valence-band top (50 atoms, 1 k-point): 40 s on 16 vCPUs (Intel Xeon).", "Our DFT code, HSE06 single point with band edges for the step to the valence-band top (10 atoms, 105 k-points): 65 s on 16 vCPUs (Intel Xeon).", "Its runs, timed or not, include those on the perfect crystal, and the semilocal search for the defect's structures."]}}